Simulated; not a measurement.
{"formula": "Y3Co2Ge7", "space_group": "Cmmm", "property": "optical response and colour of a metal", "method": {"name": "r²SCAN", "program": "dft", "known_error": "In our tests on 21 metals, its reflectance near 633 nm missed the measured one by 4 percentage points in the median, but by 19 to 28 in copper, TiN and AuAl₂, and in an earlier test by 38 in VN."}, "notes": ["The spectrum is that of independent particles, without local fields or spin–orbit coupling. The free electrons' damping isn't calculated, but taken as 0.1 eV. The transitions between bands are smeared by 0.1 eV, and their lifetimes, which would smooth peaks and dips, are left out.", "A reflectance is a flat surface's at normal incidence, and the colour is that of its mirror reflection in daylight. They and ε are means over polarisations. The film is free-standing and has that mean ε, and the sunlight is AM1.5G. The sphere is far smaller than the wavelength, and a value for a range is a mean over photon energy.", "The lowest plasmon is taken as the first energy at which ε₁ rises through zero with an ε₂ under 2, or under 5 if that zero is sharp. The strongest peak of energy loss can lie far higher. Over 8 eV ε₁ often grazes zero, so the plasmon can be many eV wide, and another zero could have counted. Its energy hasn't been tested against measurement.", "The remaining notes are on the crystal's structure and ground state.", "r²SCAN puts the magnetic metals Cr, Fe and Co too low in energy beside many of their compounds, so one that has been made can seem unstable, most of all where that element is among its competing phases."], "structure": {"cell": {"a": 4.164, "b": 25.034, "c": 4.173}, "sites": [["Y", "2a", 0, 0, 0], ["Y", "4j", 0, 0.3156, 0.5], ["Co", "4i", 0, 0.1287, 0], ["Ge", "2c", 0.5, 0, 0.5], ["Ge", "4i", 0, 0.22, 0], ["Ge", "4i", 0, 0.4103, 0], ["Ge", "4j", 0, 0.0894, 0.5]], "relaxed_in": "r²SCAN", "starting_structure": "a calculated one from the Alexandria database"}, "values": {"unscreened_plasma_energy_of_free_electrons_eV": 3.85, "least_unscreened_plasma_energy_over_polarisations_eV": 2.33, "polarisation_of_plasmon_and_onset": "along a", "lowest_plasmon_eV": 16.51, "interband_onset_eV": null, "reflectance_percent": {"450 nm": 53, "550 nm": 56, "633 nm": 54, "650 nm": 54}, "permittivity_at_633_nm": {"ε1": 3.9, "ε2": 24}, "interband_ε2": {"0.5 eV": 52, "0.75 eV": 30, "1 eV": 27, "1.25 eV": 25, "1.5 eV": 25, "2 eV": 23, "3 eV": 17, "5 eV": 10}, "colour_CIELAB": {"L*": 79, "a*": -2, "b*": 1, "C*": 2}, "sunlight_absorbed_by_an_opaque_piece_percent": 42, "daylight_through_a_10_nm_film_percent": 18, "width_of_hyperbolic_range_eV": 0.0, "absorption_of_a_small_sphere_in_water_um2_per_um3": {"400 to 700 nm": 12, "700 to 1350 nm": 5.3}, "mean_interband_ε2_from_800_to_2500_nm": 29}, "ground_state": {"method": "r²SCAN", "program": "dft", "energy_above_hull_meV_per_atom": 22, "magnetic_order": "none"}, "notes_on_the_results": {"notes": ["The free electrons' plasma energy is 3.85 eV (4.7 along a, 2.3 along b and 4.2 along c). The plasmon is given for light polarised along a, where the crystal conducts best. That polarisation's ε₁ first rises through zero at 1.41 eV, but with an ε₂ of 21 that is too damped to count as a plasmon. The lowest zero that is sharp, or has little loss, is the plasmon at 16.51 eV.", "For light polarised along a, the ε₂ of the transitions between bands is already over 1 at 0.3 eV, the lowest energy that is looked at, so no onset is given. A clear window, in which it stays under 1 just above the plasmon, is looked for only where the plasmon lies under 5 eV.", "At 633 nm, depending on the polarisation, it reflects 51% along a, 59% along b and 51% along c, a contrast of 8 points.", "The absorption of a small sphere of it in water has no strong, clear peak between 0.5 and 5 eV, but rises to 53 μm² per μm³ by 5 eV. The sphere's plasmon needs ε₁ near −3.5 and a small ε₂.", "From 0.58 eV to 1.40 eV, ε₁ is negative for one polarisation and positive for another, and that is the widest of several such stretches. But to count as hyperbolic it has to be larger in size than ε₂ in both, and no such range is 0.05 eV wide. Within that stretch it comes nearest at 0.92 eV, where ε is −16 + 24i along a, 20 + 33i along b and −17 + 27i along c."]}, "run_times": {"this_property": ["r²SCAN single point with independent-particle optics (12 atoms, 432 k-points, 173 bands, k·p interpolation between the k-points): 72 s on 16 vCPUs (AMD EPYC)."]}}